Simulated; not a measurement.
{"formula": "Lu2GeO5", "space_group": "C2/c", "property": "large polarons", "method": {"name": "r²SCAN, by Fröhlich's model and Feynman's solution of it, from the band masses, the Born charges and the vibrations at Γ", "program": "dft", "known_error": "In our tests on six simple semiconductors and halides, the electrons' coupling lay within 20% of the value that follows from measurements in five (listed by Devreese, arXiv:cond-mat/0004497) and was half of it in CuCl (whose measured phonon we took from memory), and holes, edges of d or f bands and compounds of Pb, Bi or Po weren't tested."}, "notes": ["r²SCAN puts lutetium's filled 4f level too high, which may make the holes too heavy. In our tests on 66 wide-gap oxides of Lu, their conductivity mass in r²SCAN was typically 1.5 times that on HSE06's bands, and in 20 it was over twice that.", "Masses are in electron masses, at the polar phonons' energy from each band edge, and α is the Fröhlich coupling. The model leaves out short-range forces, which can trap a carrier whatever its α.", "Here k is in the reciprocal vectors of the cell that is given.", "The remaining notes are on the crystal's structure and ground state.", "The gap in r²SCAN is typically 20 to 30% too narrow, by our tests."], "caution": "Some of these results are doubtful; see the notes after them.", "structure": {"cell": {"a": 14.686, "b": 6.734, "c": 10.281, "beta": 121.82}, "sites": [["Lu", "8f", 0.0361, 0.2416, 0.4676], ["Lu", "8f", 0.137, 0.1271, 0.8389], ["Ge", "8f", 0.1857, 0.4035, 0.3081], ["O", "8f", 0.0166, 0.0987, 0.8973], ["O", "8f", 0.0834, 0.4889, 0.1299], ["O", "8f", 0.118, 0.2001, 0.3286], ["O", "8f", 0.1946, 0.1577, 0.6775], ["O", "8f", 0.2054, 0.4227, 0.9459]], "relaxed_in": "r²SCAN", "starting_structure": "a calculated one from the Materials Project"}, "values": {"electron_frohlich_coupling": 1.99, "electron_polaron_binding_meV": 122, "electron_polaron_mass_m_e": 0.61, "hole_frohlich_coupling": null, "hole_polaron_binding_meV": null, "hole_polaron_mass_m_e": null, "mean_longitudinal_polar_phonon_meV": 60}, "ground_state": {"method": "r²SCAN", "program": "dft", "energy_above_hull_meV_per_atom": 19, "magnetic_order": "none"}, "notes_on_the_results": {"notes": ["ε∞ is 3.53 and ε₀ is 11.7, and 1/ε∞ − 1/ε₀, as a mean over directions, is 0.197. The longitudinal polar modes that screen most lie between 28 and 104 meV. One mean stands for them only roughly.", "Electrons, at Γ: the conductivity mass is 0.42, and α uses ⟨√m⟩² = 0.42. Summed over the polar modes, α is 1.99, and with a mean phonon of 60 meV the length √(ħ/2mω) is 12.3 Å. The polaron is bound by 122 meV, and its mass is 0.61.", "Holes, at Γ: the conductivity mass is 3.0, and α uses ⟨√m⟩² = 7.0. Summed over the polar modes, α is 8.10, and with a mean phonon of 60 meV the length √(ħ/2mω) is 3.0 Å. The polaron is bound by 591 meV, and its mass is 2900. With the band's anisotropy, the coupling is taken to add to the polaron's mass as α = 15.57 would in a round band. By direction and band, the masses run from about 0.87 to 49 or more, so one mass stands for them only roughly. The polaron's binding and mass are unsure, since so strongly coupled a carrier may well trap itself and hop, which a large polaron's model doesn't describe. None of these numbers for the holes counts as a value, since in r²SCAN another valley at a point near k = (1, 0.12, 0), or a flat stretch of the band, lies within 0.05 eV of their edge, and the model leaves that out.", "The remaining notes are on the crystal's structure and ground state.", "Another structure of this formula, one from the Materials Project in space group P2_1/c, lies 6 meV per atom below the crystal."]}, "run_times": {"this_property": ["r²SCAN DFPT Γ-point phonons, permittivity and Born charges with their ground state (32 atoms, 30 k-points, further k-points of its own for the field's response): 8 s on one H100 GPU.", "r²SCAN single point with band energies, 3 runs (32 atoms, 30 k-points): from 10 s (bands at 15 k-points) to 42 s (bands at 105 k-points) on 16 vCPUs (AMD EPYC), summing to 63 s.", "Together these used 17 vCPU-minutes and 8 s of an H100."]}}